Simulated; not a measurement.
{"formula": "Ba4CoTi2O10", "space_group": "Cmce", "property": "Bader charges", "method": {"name": "r²SCAN+U (U = 2.3 eV on Co and 1.4 eV on Ti), with Bader's analysis of the density", "program": "our DFT code", "known_error": "In our tests on over 100 crystals, our DFT code's and VASP's mean charges of an element differed by 0.01 e in the median, and by about 0.3 e at most, in perchlorates, where our DFT code's match a calculation with all the electrons."}, "notes": ["Sites are numbered by element in the order of the structure's list, and are given only where an element's atoms differ by 0.05 e or more.", "A Bader charge is not an oxidation state: in a salt it's usually smaller, and in an alloy it also counts how the atoms share the space.", "Our own script averages the atoms' charges, and gives any maximum of the density on a bond between two like atoms of a non-metal or metalloid to those atoms.", "The remaining notes are on the crystal's structure and ground state.", "In our tests on oxides, the gap in r²SCAN with a U missed measured ones by 0.5 eV on average, and was about as often too wide as too narrow.", "r²SCAN+U can choose the wrong magnetic order, or give one to a crystal that really has none."], "caution": "The crystal's structure or ground state is in some doubt; see the notes after the results.", "structure": {"cell": {"a": 5.768, "b": 13.309, "c": 12.911}, "sites": [["Ba", "8f", 0, 0.0343, 0.362], ["Ba", "8f", 0, 0.2373, 0.0996], ["Co", "4a", 0, 0, 0], ["Ti", "8f", 0, 0.1309, 0.8477], ["O", "8e", 0.25, 0.3798, 0.25], ["O", "8f", 0, 0.0352, 0.1413], ["O", "8f", 0, 0.2342, 0.3621], ["O", "16g", 0.2207, 0.1011, 0.9654]], "relaxed_in": "r²SCAN+U (U = 2.3 eV on Co and 1.4 eV on Ti)", "starting_structure": "a guess, made by putting other elements into another crystal's structure, and relaxing or resizing it with learned potentials"}, "values": {"mean_charges_e": {"Ba": 1.6, "Co": 1.6, "Ti": 2.32, "O": -1.26}, "charges_of_unlike_sites_e": {"O1": -1.32, "O2": -1.25, "O3": -1.29, "O4": -1.23}, "mean_basin_volumes_Å3": {"Ba": 23.0, "Co": 6.7, "Ti": 6.8, "O": 13.5}}, "ground_state": {"method": "r²SCAN+U", "program": "our DFT code", "energy_above_hull_meV_per_atom": 0, "magnetic_order": "ferromagnetic", "kind_of_order_is_decided_in_this_method": false}, "notes_on_the_results": {"notes": ["The remaining notes are on the crystal's structure and ground state.", "The magnetic order is undecided, since the lowest states are too close to rank with confidence.", "The gap depends on the order: in r²SCAN+U and on the same k-points, another state, with opposed spins and no net moment, has a gap that is 0.07 eV wider."]}, "run_times": {"this_property": ["Our DFT code, r²SCAN+U single point with Bader charges (34 atoms, 96 k-points, spin-polarised): 78 s on 16 vCPUs (AMD EPYC)."]}}